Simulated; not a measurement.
{"series": "Core levels after adsorption of compounds of Ta on α-cristobalite SiO₂(101) with 4.9 single silanols per nm²", "what_changes": "the ligands", "about": "These values are gathered from the members' own records, and the series may have further members that aren't given here. A pair of members is compared in the methods that have both. The methods disagree on it if two put it in opposite orders, each by more than any stated margin, and it's otherwise too close to tell if one is within that margin. Signs are counted likewise. A percentage is null where the mean size is within the margin. Agreement between methods doesn't show that they're right.", "quantities": [{"quantity": "Ta 4f7/2 binding energy from the clean face's vacuum level, in eV", "methods_and_checks": ["Plane-wave PAW DFT in VASP 6.6.1, as the difference of total energies with and without a core hole, corrected on a surface for the hole's periodic images. Each functional takes the same structure, which r²SCAN+rVV10 in our DFT code relaxed, mostly from a learned potential's proposal. Each element's binding energies are tied to one measured line, so the functionals' agreement on their size shows little, and it's their changes between members that test them. The runs have a frozen core, and on our test molecules r²SCAN's 2p shifts of Al, Si, P and S were on average 6 to 7% larger than all-electron PySCF's, by up to 0.6 eV, and some metals' were off by as large a share or more. A small shift whose initial- and final-state parts nearly cancel can be off by a larger one. A member with unlike atoms of an element gives the sort that its note names. Unless the quantity names an element, that atom can be of another element from one member to the next, as the one that binds comes first. Outside metals each face has its own zero, its vacuum level, so a change of binding energy between faces includes that of their potentials, and spectra wouldn't show it as it stands. Members can differ in their site and coverage, and their own records have the known errors."], "members": [{"member": "TaF5", "note": "4f7/2 of Ta in TaF5, bonded to 5 F, and to O of the surface; its own record has a doubt; its sort is unchecked against measurements. Its energy was slow to settle, probably as electrons drifted into a level that the hole pulls down, so every functional's value may include some or all of that transfer.", "r²SCAN": 34.66, "HSE06": 34.84, "PBEsol": 33.94}, {"member": "TaCl5", "note": "4f7/2 of Ta in TaCl5, bonded to 5 Cl, and to O of the surface; its sort is unchecked against measurements", "r²SCAN": 33.04, "HSE06": 33.07, "PBEsol": 32.37}, {"member": "TaBr5", "note": "4f7/2 of Ta in TaBr5, bonded to 5 Br, and to O of the surface; its sort is unchecked against measurements", "r²SCAN": 32.33, "HSE06": 32.34, "PBEsol": 31.72}, {"member": "TaI5", "note": "4f7/2 of Ta in TaI5, bonded to 5 I, and to O of the surface; its sort is unchecked against measurements", "r²SCAN": 32.0, "HSE06": 32.04, "PBEsol": 31.47}, {"member": "Ta(OMe)5", "note": "4f7/2 of Ta in Ta(OMe)5, bonded to 5 O, and to O of the surface; its sort is unchecked against measurements", "r²SCAN": 31.37, "HSE06": 31.45, "PBEsol": 30.77}, {"member": "Ta(OEt)5", "note": "4f7/2 of Ta in Ta(OEt)5, bonded to 5 O, and to O of the surface; its sort is unchecked against measurements", "r²SCAN": 31.43, "HSE06": 31.51, "PBEsol": 30.83}, {"member": "Ta(NMe2)5", "note": "4f7/2 of Ta in Ta(NMe2)5 (which has no bond to the surface), bonded to 5 N; its sort is unchecked against measurements", "r²SCAN": 29.42, "HSE06": 29.39, "PBEsol": 28.91}], "agreement": {"margin": 0.1, "all methods": {"on_each_member's_sign": {"agree": 7, "disagree": 0}, "on_each_pair's_order": {"agree": 20, "disagree": 0, "too_close_to_tell": 1}}, "HSE06 against r²SCAN": {"on_each_member's_sign": {"agree": 7, "disagree": 0}, "on_each_pair's_order": {"agree": 20, "disagree": 0, "too_close_to_tell": 1}, "mean_difference": 0.0557, "mean_absolute_difference_as_percent_of_the_mean_size": 0.2, "mean_absolute_difference_in_changes_between_members_as_percent_of_their_mean_size": 4.1}, "PBEsol against r²SCAN": {"on_each_member's_sign": {"agree": 7, "disagree": 0}, "on_each_pair's_order": {"agree": 20, "disagree": 0, "too_close_to_tell": 1}, "mean_difference": -0.606, "mean_absolute_difference_as_percent_of_the_mean_size": 1.9, "mean_absolute_difference_in_changes_between_members_as_percent_of_their_mean_size": 4.6}}}, {"quantity": "shift of the named atom's line from the free molecule's, in eV", "methods_and_checks": ["Plane-wave PAW DFT in VASP 6.6.1, as the difference of total energies with and without a core hole, corrected on a surface for the hole's periodic images. Each functional takes the same structure, which r²SCAN+rVV10 in our DFT code relaxed, mostly from a learned potential's proposal. Each element's binding energies are tied to one measured line, so the functionals' agreement on their size shows little, and it's their changes between members that test them. The runs have a frozen core, and on our test molecules r²SCAN's 2p shifts of Al, Si, P and S were on average 6 to 7% larger than all-electron PySCF's, by up to 0.6 eV, and some metals' were off by as large a share or more. A small shift whose initial- and final-state parts nearly cancel can be off by a larger one. A member with unlike atoms of an element gives the sort that its note names. Unless the quantity names an element, that atom can be of another element from one member to the next, as the one that binds comes first. Outside metals each face has its own zero, its vacuum level, so a change of binding energy between faces includes that of their potentials, and spectra wouldn't show it as it stands. Members can differ in their site and coverage, and their own records have the known errors."], "members": [{"member": "TaF5", "note": "4f7/2 of Ta in TaF5, bonded to 5 F, and to O of the surface; counted from free TaF5's Ta bonded to 5 F; its own record has a doubt; its sort is unchecked against measurements. Its energy was slow to settle, probably as electrons drifted into a level that the hole pulls down, so every functional's value may include some or all of that transfer.", "r²SCAN": -1.32, "HSE06": -1.3, "PBEsol": -1.39}, {"member": "TaCl5", "note": "4f7/2 of Ta in TaCl5, bonded to 5 Cl, and to O of the surface; counted from free TaCl5's Ta bonded to 5 Cl; its sort is unchecked against measurements", "r²SCAN": -0.81, "HSE06": -0.77, "PBEsol": -0.88}, {"member": "TaBr5", "note": "4f7/2 of Ta in TaBr5, bonded to 5 Br, and to O of the surface; counted from free TaBr5's Ta bonded to 5 Br; its sort is unchecked against measurements", "r²SCAN": -0.83, "HSE06": -0.79, "PBEsol": -0.88}, {"member": "TaI5", "note": "4f7/2 of Ta in TaI5, bonded to 5 I, and to O of the surface; counted from free TaI5's Ta bonded to 5 I; its sort is unchecked against measurements", "r²SCAN": -0.25, "HSE06": -0.21, "PBEsol": -0.31}, {"member": "Ta(OMe)5", "note": "4f7/2 of Ta in Ta(OMe)5, bonded to 5 O, and to O of the surface; counted from free Ta(OMe)5's Ta bonded to 5 O; its sort is unchecked against measurements", "r²SCAN": -0.02, "HSE06": -0.01, "PBEsol": -0.08}, {"member": "Ta(OEt)5", "note": "4f7/2 of Ta in Ta(OEt)5, bonded to 5 O, and to O of the surface; counted from free Ta(OEt)5's Ta bonded to 5 O; its sort is unchecked against measurements", "r²SCAN": 0.27, "HSE06": 0.28, "PBEsol": 0.21}, {"member": "Ta(NMe2)5", "note": "4f7/2 of Ta in Ta(NMe2)5 (which has no bond to the surface), bonded to 5 N; counted from free Ta(NMe2)5's Ta bonded to 5 N; its sort is unchecked against measurements", "r²SCAN": 0.05, "HSE06": 0.05, "PBEsol": 0.01}], "agreement": {"margin": 0.1, "all methods": {"on_each_member's_sign": {"agree": 5, "disagree": 0, "too_close_to_tell": 2}, "on_each_pair's_order": {"agree": 19, "disagree": 0, "too_close_to_tell": 2}}, "HSE06 against r²SCAN": {"on_each_member's_sign": {"agree": 5, "disagree": 0, "too_close_to_tell": 2}, "on_each_pair's_order": {"agree": 19, "disagree": 0, "too_close_to_tell": 2}, "mean_difference": 0.0229, "mean_absolute_difference_as_percent_of_the_mean_size": 4.5, "mean_absolute_difference_in_changes_between_members_as_percent_of_their_mean_size": 2.9}, "PBEsol against r²SCAN": {"on_each_member's_sign": {"agree": 5, "disagree": 0, "too_close_to_tell": 2}, "on_each_pair's_order": {"agree": 19, "disagree": 0, "too_close_to_tell": 2}, "mean_difference": -0.0586, "mean_absolute_difference_as_percent_of_the_mean_size": 11.5, "mean_absolute_difference_in_changes_between_members_as_percent_of_their_mean_size": 1.8}}}, {"quantity": "shift from the substrate's own line, of a surface atom that the species has changed, in eV", "methods_and_checks": ["Plane-wave PAW DFT in VASP 6.6.1, as the difference of total energies with and without a core hole, corrected on a surface for the hole's periodic images. Each functional takes the same structure, which r²SCAN+rVV10 in our DFT code relaxed, mostly from a learned potential's proposal. Each element's binding energies are tied to one measured line, so the functionals' agreement on their size shows little, and it's their changes between members that test them. The runs have a frozen core, and on our test molecules r²SCAN's 2p shifts of Al, Si, P and S were on average 6 to 7% larger than all-electron PySCF's, by up to 0.6 eV, and some metals' were off by as large a share or more. A small shift whose initial- and final-state parts nearly cancel can be off by a larger one. A member with unlike atoms of an element gives the sort that its note names. Unless the quantity names an element, that atom can be of another element from one member to the next, as the one that binds comes first. Outside metals each face has its own zero, its vacuum level, so a change of binding energy between faces includes that of their potentials, and spectra wouldn't show it as it stands. Members can differ in their site and coverage, and their own records have the known errors."], "members": [{"member": "TaF5", "note": "1s of surface O bonded to H and Si, and to Ta of the species; its sort is unchecked against measurements", "r²SCAN": 1.8, "HSE06": 1.87, "PBEsol": 1.71}, {"member": "TaCl5", "note": "1s of surface O bonded to H and Si, and to Ta of the species; its sort is unchecked against measurements", "r²SCAN": 1.23, "HSE06": 1.27, "PBEsol": 1.13}, {"member": "TaBr5", "note": "1s of surface O bonded to H and Si, and to Ta of the species; its sort is unchecked against measurements", "r²SCAN": 1.12, "HSE06": 1.14, "PBEsol": 1.01}, {"member": "TaI5", "note": "1s of surface O bonded to H and Si, and to Ta of the species; its sort is unchecked against measurements", "r²SCAN": 1.22, "HSE06": 1.26, "PBEsol": 1.13}, {"member": "Ta(OMe)5", "note": "1s of surface O bonded to H and Si, and to Ta of the species; its sort is unchecked against measurements", "r²SCAN": 1.0, "HSE06": 1.04, "PBEsol": 0.93}, {"member": "Ta(OEt)5", "note": "1s of surface O bonded to H and Si, and to Ta of the species; its sort is unchecked against measurements", "r²SCAN": 0.57, "HSE06": 0.61, "PBEsol": 0.51}], "agreement": {"margin": 0.1, "all methods": {"on_each_member's_sign": {"agree": 6, "disagree": 0}, "on_each_pair's_order": {"agree": 12, "disagree": 0, "too_close_to_tell": 3}}, "HSE06 against r²SCAN": {"on_each_member's_sign": {"agree": 6, "disagree": 0}, "on_each_pair's_order": {"agree": 12, "disagree": 0, "too_close_to_tell": 3}, "mean_difference": 0.0417, "mean_absolute_difference_as_percent_of_the_mean_size": 3.6, "mean_absolute_difference_in_changes_between_members_as_percent_of_their_mean_size": 3.6}, "PBEsol against r²SCAN": {"on_each_member's_sign": {"agree": 6, "disagree": 0}, "on_each_pair's_order": {"agree": 12, "disagree": 0, "too_close_to_tell": 3}, "mean_difference": -0.0867, "mean_absolute_difference_as_percent_of_the_mean_size": 7.5, "mean_absolute_difference_in_changes_between_members_as_percent_of_their_mean_size": 4.9}}}, {"quantity": "O 1s binding energy from the clean face's vacuum level, in eV", "methods_and_checks": ["Plane-wave PAW DFT in VASP 6.6.1, as the difference of total energies with and without a core hole, corrected on a surface for the hole's periodic images. Each functional takes the same structure, which r²SCAN+rVV10 in our DFT code relaxed, mostly from a learned potential's proposal. Each element's binding energies are tied to one measured line, so the functionals' agreement on their size shows little, and it's their changes between members that test them. The runs have a frozen core, and on our test molecules r²SCAN's 2p shifts of Al, Si, P and S were on average 6 to 7% larger than all-electron PySCF's, by up to 0.6 eV, and some metals' were off by as large a share or more. A small shift whose initial- and final-state parts nearly cancel can be off by a larger one. A member with unlike atoms of an element gives the sort that its note names. Unless the quantity names an element, that atom can be of another element from one member to the next, as the one that binds comes first. Outside metals each face has its own zero, its vacuum level, so a change of binding energy between faces includes that of their potentials, and spectra wouldn't show it as it stands. Members can differ in their site and coverage, and their own records have the known errors."], "members": [{"member": "Ta(OMe)5", "note": "1s of O in Ta(OMe)5, bonded to C and Ta; its sort is unchecked against measurements", "r²SCAN": 536.79, "HSE06": 536.78, "PBEsol": 536.88}, {"member": "Ta(OEt)5", "note": "1s of O in Ta(OEt)5, bonded to C and Ta; its sort is unchecked against measurements", "r²SCAN": 536.51, "HSE06": 536.49, "PBEsol": 536.6}], "agreement": {"margin": 0.1, "all methods": {"on_each_member's_sign": {"agree": 2, "disagree": 0}, "on_each_pair's_order": {"agree": 1, "disagree": 0}}, "HSE06 against r²SCAN": {"on_each_member's_sign": {"agree": 2, "disagree": 0}, "on_each_pair's_order": {"agree": 1, "disagree": 0}, "mean_difference": -0.015, "mean_absolute_difference_as_percent_of_the_mean_size": 0.0, "mean_absolute_difference_in_changes_between_members_as_percent_of_their_mean_size": 3.6}, "PBEsol against r²SCAN": {"on_each_member's_sign": {"agree": 2, "disagree": 0}, "on_each_pair's_order": {"agree": 1, "disagree": 0}, "mean_difference": 0.09, "mean_absolute_difference_as_percent_of_the_mean_size": 0.0, "mean_absolute_difference_in_changes_between_members_as_percent_of_their_mean_size": 0.0}}}, {"quantity": "C 1s binding energy from the clean face's vacuum level, in eV", "methods_and_checks": ["Plane-wave PAW DFT in VASP 6.6.1, as the difference of total energies with and without a core hole, corrected on a surface for the hole's periodic images. Each functional takes the same structure, which r²SCAN+rVV10 in our DFT code relaxed, mostly from a learned potential's proposal. Each element's binding energies are tied to one measured line, so the functionals' agreement on their size shows little, and it's their changes between members that test them. The runs have a frozen core, and on our test molecules r²SCAN's 2p shifts of Al, Si, P and S were on average 6 to 7% larger than all-electron PySCF's, by up to 0.6 eV, and some metals' were off by as large a share or more. A small shift whose initial- and final-state parts nearly cancel can be off by a larger one. A member with unlike atoms of an element gives the sort that its note names. Unless the quantity names an element, that atom can be of another element from one member to the next, as the one that binds comes first. Outside metals each face has its own zero, its vacuum level, so a change of binding energy between faces includes that of their potentials, and spectra wouldn't show it as it stands. Members can differ in their site and coverage, and their own records have the known errors."], "members": [{"member": "Ta(OMe)5", "note": "1s of C in Ta(OMe)5, bonded to 3 H and O; its sort is unchecked against measurements", "r²SCAN": 291.59, "HSE06": 291.61, "PBEsol": 291.51}, {"member": "Ta(OEt)5", "note": "1s of C in Ta(OEt)5, bonded to 2 H, O and C; its sort is unchecked against measurements", "r²SCAN": 291.4, "HSE06": 291.44, "PBEsol": 291.35}, {"member": "Ta(NMe2)5", "note": "1s of C in Ta(NMe2)5 (which has no bond to the surface), bonded to 3 H and N; its sort is unchecked against measurements", "r²SCAN": 290.52, "HSE06": 290.54, "PBEsol": 290.48}], "agreement": {"margin": 0.1, "all methods": {"on_each_member's_sign": {"agree": 3, "disagree": 0}, "on_each_pair's_order": {"agree": 3, "disagree": 0}}, "HSE06 against r²SCAN": {"on_each_member's_sign": {"agree": 3, "disagree": 0}, "on_each_pair's_order": {"agree": 3, "disagree": 0}, "mean_difference": 0.0267, "mean_absolute_difference_as_percent_of_the_mean_size": 0.0, "mean_absolute_difference_in_changes_between_members_as_percent_of_their_mean_size": 1.9}, "PBEsol against r²SCAN": {"on_each_member's_sign": {"agree": 3, "disagree": 0}, "on_each_pair's_order": {"agree": 3, "disagree": 0}, "mean_difference": -0.0567, "mean_absolute_difference_as_percent_of_the_mean_size": 0.0, "mean_absolute_difference_in_changes_between_members_as_percent_of_their_mean_size": 3.7}}}]}